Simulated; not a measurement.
{"formula": "CaF2", "space_group": "Fm-3m", "property": "phonon-limited carrier mobility", "of": {"carriers": "electrons"}, "method": {"name": "Iterated Boltzmann equation with all phonons and electron–phonon matrix elements in PBEsol at the structure given, dipoles and quadrupoles included, on bands that our own script fitted to HSE06's, without spin–orbit coupling", "program": "ABINIT 10.8.3, and our DFT code for HSE06's bands", "known_error": "It leaves out defects, dopants and two-phonon scattering, and in our tests on ten mobilities it gave 0.7 to 3.2 times the measured value, and typically 1.7 times."}, "notes": ["The remaining notes are on the crystal's structure and ground state.", "The gap of a halide in r²SCAN is typically 25 to 35% too narrow, by our tests."], "caution": "The crystal's structure or ground state is in some doubt; see the notes after the results.", "values": {"drift_mobility_300K_cm2_per_V_s": 36, "weighted_mobility_300K_cm2_per_V_s": 15, "diffusion_coefficient_300K_cm2_per_s": 0.93, "momentum_relaxation_time_300K_fs": 12, "acoustic_branches_share_of_resistance_to_nearest_5_percent": 0, "conductivity_mass_300K_in_electron_masses": 0.57, "density_of_states_mass_of_all_valleys_300K_in_electron_masses": 0.55, "effective_density_of_states_300K_1e19_per_cm3": 1.0, "modelled_seebeck_coefficient_at_1e18_per_cm3_300K_microvolt_per_K": -360, "modelled_highest_power_factor_300K_microwatt_per_cm_K2": 1.5, "electronic_permittivity": 2.1, "static_permittivity": 8.3, "highest_phonon_energy_meV": 59}, "structure": {"cell": {"a": 5.439}, "sites": [["Ca", "4a", 0, 0, 0], ["F", "8c", 0.25, 0.25, 0.25]], "relaxed_in": "r²SCAN", "starting_structure": "a measured one from the Crystallography Open Database"}, "measured": ["The measured static permittivity is 6.8, at 300 K, by the method of substitution, on single crystals (Andeen et al., Journal of Applied Physics, 1971).", "The measured electronic permittivity is 2.05, at 300 K, by infrared reflectivity, on a single crystal (Aleshchenko et al., arXiv:2012.01962, 2020).", "A static permittivity can change greatly with temperature where a phonon is soft."], "ground_state": {"method": "r²SCAN", "program": "our DFT code", "energy_above_hull_meV_per_atom": 0, "magnetic_order": "none"}, "notes_on_the_results": {"notes": ["The electrons lie in one valley at Γ.", "The permittivities are PBEsol's, with its gap widened by 2.23 eV, as much as HSE06 widens it between PBEsol's edges. 1/ε∞ − 1/ε₀, together with the polar phonons' energy, sets how strongly those of long wavelength scatter. At shorter wavelengths the scattering keeps more of PBEsol's own screening.", "The Seebeck coefficient and the power factor are from a model with these carriers alone, in which the conductivity is a power of the energy, fitted to the Boltzmann equation's solution. The power factor is the highest within the doping that the model covers, at about 10¹⁹ per cm³. The model leaves out scattering by dopants, screening by their carriers, and phonon drag. In our tests on 19 samples of seven crystals, within the doping that it covers, it gave 0.3 to 1.4 times the measured Seebeck coefficients, and typically 0.8 times. It gave 1.2 to 6 times four measured power factors. Whether a crystal with so wide a gap can be doped that far isn't calculated.", "With PBEsol's own bands (conductivity mass 0.57 mₑ) and electronic permittivity (2.3), the mobility would be about the same. With a third as many wavevectors for the carriers, the mobility changes by under 2%.", "The Fröhlich coupling constant is roughly 4, by the highest phonon alone, so the electrons are polarons that are heavier than their bands say, and these lowest-order rates of scattering are rough.", "The remaining notes are on the crystal's structure and ground state.", "Only estimates put some other structures of this formula higher, so one may still be lower. They rest partly on a stored DFT result in our DFT code's r²SCAN+rVV10, shifted by a fit to the scale of our DFT code's r²SCAN, and partly on a structure that a learned potential relaxed, and DFT didn't."]}, "run_times": {"this_property": ["ABINIT, PBEsol search for band valleys with its ground state (3 atoms): 42 s on 32 vCPUs (Intel Xeon).", "ABINIT, PBEsol DFPT electron–phonon coupling with its ground state and iterative Boltzmann mobilities (3 atoms, 4×4×4 q-mesh, k-meshes up to 72×72×72 near the band edge): 13 min on 60 vCPUs (AMD EPYC)."]}}